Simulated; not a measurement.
{"formula": "K4NaI5", "space_group": "R-3m", "property": "relaxed structure and formation energy", "method": {"name": "r²SCAN+rVV10", "program": "our DFT code"}, "notes": ["A learned potential took the relaxation's first steps, and DFT finished it. No distortion of lower symmetry was looked for, except any that an order of spins or orbitals brings, so the crystal may be unstable against one.", "The values with spin–orbit coupling rest on a further run, with no atom moved. All the others leave it out. In our tests on six compounds, our DFT code and VASP differed by 0.01 eV per atom on average in the coupling's effect on the formation energy.", "The hull is built from a list of measured and predicted phases of these elements, in the same method. Most of those were relaxed by a learned potential and then loosely by DFT, which in a few left the potential's cell as it was.", "A label such as K1 counts that element's sites, in the structure's order.", "The formation energy is relative to bcc K, bcc Na and solid I₂.", "Our list of phases has no other structure of this formula, so none was compared.", "The gap of a halide in r²SCAN+rVV10 is typically 25 to 35% too narrow, by our tests.", "With spin–orbit coupling a gap in r²SCAN+rVV10 is usually too narrow, so it needn't be nearer the real one than the gap without."], "values": {"formation_energy_eV_per_atom": -1.643, "energy_above_hull_meV_per_atom": 6, "cohesive_energy_eV_per_atom": 2.85, "band_gap_eV": 4.49, "gap_is_direct": true, "least_direct_gap_eV": 4.49, "density_g_per_cm3": 3.31, "volume_Å3_per_atom": 40.8, "magnetic_order": "none", "formation_energy_with_spin_orbit_eV_per_atom": -1.628, "band_gap_with_spin_orbit_eV": 4.18, "least_direct_gap_with_spin_orbit_eV": 4.18, "dimensions_of_bonding": 3, "is_polar": false, "nearest_neighbours_Å": {"Na–I": 3.29, "K–I": 3.48}, "neighbours": {"K1": "6 I at 3.48 Å [KI₆ octahedron]", "K2": "6 I (3 at 3.48 and 3 at 3.49 Å) [KI₆ octahedron]", "Na": "6 I at 3.29 Å [NaI₆ octahedron, angles 85 to 95°]", "I1": "6 K at 3.48 Å", "I2": "6 K at 3.48 Å", "I3": "3 Na at 3.29 Å and 3 K at 3.49 Å"}, "lowest_mixture_of_other_formulas": [{"formula": "KI", "space_group": "Fm-3m", "share_of_atoms": 0.8, "formation_energy_eV_per_atom": -1.693, "structure_is_from": "the Materials Project"}, {"formula": "NaI", "space_group": "Fm-3m", "share_of_atoms": 0.2, "formation_energy_eV_per_atom": -1.472, "structure_is_from": "the Materials Project"}], "energy_above_that_mixture_meV_per_atom": 6}, "structure": {"cell": {"a": 4.851, "c": 60.073}, "sites": [["K", "6c", 0, 0, 0.2012], ["K", "6c", 0, 0, 0.3965], ["Na", "3a", 0, 0, 0], ["I", "3b", 0, 0, 0.5], ["I", "6c", 0, 0, 0.0977], ["I", "6c", 0, 0, 0.3047]], "relaxed_in": "r²SCAN+rVV10", "before_relaxation": {"source": "a calculated one from the Alexandria database", "space_group": "R-3m", "cell": {"a": 4.968, "c": 61.059}, "sites": [["K", "6c", 0, 0, 0.2012], ["K", "6c", 0, 0, 0.3965], ["Na", "3a", 0, 0, 0], ["I", "3b", 0, 0, 0.5], ["I", "6c", 0, 0, 0.0974], ["I", "6c", 0, 0, 0.305]]}}, "notes_on_the_results": {"notes": ["Through its 6 I, Na shares edges with 6 Na. That count leaves out K.", "The relaxed crystal is itself among the listed phases, one from Alexandria.", "No moments survive from a start with parallel spins.", "The band gap is direct, at Γ."], "on_the_method": {"known_error": "On compounds with a large volume per atom in our tests, it missed measured formation enthalpies by 0.06 eV per atom and volumes by 1.7% on average. Its competing phases and elements may have used any of our builds. Put on one zero, their energies agreed within 0.13 meV per atom in nine of ten, but about one magnetic run in fifty ended in another state."}}, "run_times": {"relaxation_and_ground_state": ["The learned potential PET-MAD, first guess at the structure, which DFT may not use (10 atoms): 10 s on 4 vCPUs (Intel Xeon).", "Our DFT code, r²SCAN+rVV10 single point, 2 runs (10 atoms): 7 s (16 k-points) and 14 s (25 k-points, spin-polarised) on 4 vCPUs (Intel Xeon).", "Our DFT code, r²SCAN+rVV10 relaxation (10 atoms, 25 k-points, 5 steps): 20 s on 4 vCPUs (Intel Xeon).", "Our DFT code, r²SCAN+rVV10 relaxation (10 atoms, 121 k-points, 2 steps): 4 s on 16 vCPUs (AMD EPYC).", "Our DFT code, r²SCAN+rVV10 single point with band energies (10 atoms, 25 k-points, bands at 39 k-points): 4 s on 16 vCPUs (AMD EPYC).", "Our DFT code, r²SCAN+rVV10 single point with band energies (10 atoms, 25 k-points, bands at 10 k-points): 14 s on 4 vCPUs (Intel Xeon).", "Our DFT code, r²SCAN+rVV10+SOC single point with band energies, 2 runs (10 atoms, 16 k-points): 4 s (bands at 9 k-points) and 4 s (with a search for the band edges over many further k-points) on 16 vCPUs (AMD EPYC).", "Together these used 8.6 vCPU-minutes."]}}